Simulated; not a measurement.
{"formula": "Y2HgS4", "space_group": "Fd-3m", "property": "spin–orbit splittings at the band edges", "method": {"name": "r²SCAN with spin–orbit coupling", "program": "dft", "known_error": "In our tests on 11 semiconductors with no atom heavier than tellurium, r²SCAN's split-off energies were typically 5% under the measured ones (in Carrier and Wei, arXiv:cond-mat/0403409), while its gaps are usually too narrow, and its spin splittings have had only one test against measurement (Sakano et al., arXiv:1205.3005)."}, "notes": ["The bands, and so the gap, were made self-consistent with spin–orbit coupling, with no atom moved.", "The crystal has an inversion, which with time reversal keeps every level twofold, so no band's spins are split.", "The remaining notes are on the crystal's structure and ground state.", "Without spin–orbit coupling, a narrow gap in r²SCAN+rVV10 of a compound of Sb, Te, Hg or Tl can be too wide as well as too narrow."], "structure": {"origin_choice": 2, "cell": {"a": 11.225}, "sites": [["Y", "16c", 0, 0, 0], ["Hg", "8b", 0.375, 0.375, 0.375], ["S", "32e", 0.2428, 0.2428, 0.2428]], "relaxed_in": "r²SCAN+rVV10", "starting_structure": "a calculated one, made by putting other elements into a structure from the Materials Project or the Crystallography Open Database and relaxing it with the learned potential PET-OMat"}, "values": {"r²SCAN_gap_without_the_coupling_eV": 0.71, "r²SCAN_gap_with_the_coupling_eV": 0.69, "valence_top_at": "Γ", "conduction_bottom_at": "Γ", "valence_split_off_energy_eV": 0.054, "valence_spin_splitting_meV": 0, "valence_spin_splitting_coefficient_α_eV_Å": 0, "conduction_spin_splitting_meV": 0, "conduction_spin_splitting_coefficient_α_eV_Å": 0}, "ground_state": {"method": "r²SCAN+rVV10", "program": "dft", "energy_above_hull_meV_per_atom": 28, "magnetic_order": "none"}, "notes_on_the_results": {"notes": ["Without the coupling, the valence edge at Γ is a threefold level. With it, the edge there is fourfold, counting spins, and a twofold level lies 54 meV lower, which is the split-off energy.", "Without the coupling, the conduction edge isn't a threefold level that lies clear of the other bands, so it gets no split-off energy."]}, "run_times": {"this_property": ["r²SCAN single point, 2 runs (14 atoms): 5 s (3×3×3 k-mesh) and 6 s (5×5×5 k-mesh) on 4 vCPUs (Intel Xeon).", "r²SCAN single point with band energies, 2 runs (14 atoms, 4×4×4 k-mesh): 8 s (bands at 2 k-points) and 12 s (bands at 32 k-points) on 4 vCPUs (Intel Xeon).", "r²SCAN+SOC single point with band energies (14 atoms, 4×4×4 k-mesh, with a search for the band edges over many further k-points): 9 s on 16 vCPUs (Intel Xeon).", "Together these used 4.5 vCPU-minutes."]}}